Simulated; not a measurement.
{"formula": "Ac2Pt3GaSi4", "space_group": "P-4m2", "property": "Bader charges", "method": {"name": "r²SCAN, with Bader's analysis of the density", "program": "our DFT code", "known_error": "In our tests on over 100 crystals, our DFT code's and VASP's mean charges of an element differed by 0.01 e in the median, and by about 0.3 e at most, in perchlorates, where our DFT code's match a calculation with all the electrons."}, "notes": ["Sites are numbered by element in the order of the structure's list, and are given only where an element's atoms differ by 0.05 e or more.", "A Bader charge is not an oxidation state: in a salt it's usually smaller, and in an alloy it also counts how the atoms share the space.", "Our own script averages the atoms' charges, and gives any maximum of the density on a bond between two like atoms of a non-metal or metalloid to those atoms.", "Electrons between the atoms, as in an electride, count as an atom's unless the density has a maximum there.", "The values leave out spin–orbit coupling."], "values": {"mean_charges_e": {"Ac": 1.75, "Pt": -1.64, "Ga": 0.01, "Si": 0.35}, "charges_of_unlike_sites_e": {"Pt1": -1.35, "Pt2": -1.78, "Si1": 0.69, "Si2": 0.69, "Si3": 0.01}, "mean_basin_volumes_Å3": {"Ac": 22.7, "Pt": 24.1, "Ga": 16.4, "Si": 14.7}}, "structure": {"cell": {"a": 4.377, "c": 10.084}, "sites": [["Ac", "2g", 0, 0.5, 0.2529], ["Pt", "1a", 0, 0, 0], ["Pt", "2g", 0, 0.5, 0.6154], ["Ga", "1b", 0.5, 0.5, 0], ["Si", "1c", 0.5, 0.5, 0.5], ["Si", "1d", 0, 0, 0.5], ["Si", "2g", 0, 0.5, 0.8653]], "relaxed_in": "r²SCAN", "starting_structure": "a calculated one from the Alexandria database"}, "ground_state": {"method": "r²SCAN", "program": "our DFT code", "energy_above_hull_meV_per_atom": 0, "magnetic_order": "none"}, "run_times": {"this_property": ["Our DFT code, r²SCAN single point with Bader charges (10 atoms, 486 k-points): 61 s on 4 vCPUs (Intel Xeon)."]}}